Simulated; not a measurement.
{"formula": "SeS", "space_group": "P1", "property": "lattice thermal conductivity", "of": {"temperature_K": 600}, "method": {"name": "the phonons' Boltzmann equation with three-phonon, four-phonon and isotope scattering, and wave-like tunnelling between branches, on forces from r²SCAN+rVV10", "program": "The DFT code, phono3py 4.13 and FourPhonon 1.3, with our own scripts for the force constants", "known_error": "In our tests near 300 K, some in PBEsol, crystals that were too anharmonic for this method or had imaginary modes came out at 0.3 to 4 times the measured value."}, "notes": ["Se and S are ordered here on sites with like surroundings, over which a real sample may mix them at random. The conductivity is the ordered model's. Scattering by disorder is left out, so the disordered alloy's may be several times lower, above all where it mixes unlike masses.", "An element's sites are numbered in the order in which the structure lists them.", "Wavevectors q are in the reciprocal axes of the conventional cell.", "The remaining notes are on the crystal's structure and ground state.", "The gap in r²SCAN+rVV10 is typically 20 to 30% too narrow, by our tests."], "caution": "Some of these results are doubtful; see the notes after them.", "structure": {"cell": {"a": 4.273, "b": 4.34, "c": 9.434, "alpha": 89.98, "beta": 90.27, "gamma": 118.15}, "sites": [["Se", "1a", 0, 0, 0], ["Se", "1a", 0.0042, 0.0058, 0.5108], ["Se", "1a", 0.7728, 0.2282, 0.1783], ["S", "1a", 0.5772, 0.8123, 0.8314], ["S", "1a", 0.5829, 0.811, 0.3437], ["S", "1a", 0.7697, 0.1977, 0.6795]], "relaxed_in": "r²SCAN+rVV10", "starting_structure": "a guess, made by putting other elements into another crystal's structure, and relaxing or resizing it with learned potentials"}, "values": {"conductivity_W_per_m_K": null}, "ground_state": {"method": "r²SCAN+rVV10", "program": "dft", "energy_above_hull_meV_per_atom": 42, "magnetic_order": "none"}, "notes_on_the_results": {"notes": ["The conductivity isn't settled, since at 600 K the calculated widths of its phonons are on average 13.5% of their frequencies, and we trust this perturbation theory only up to 8%. Without four-phonon scattering, whose calculated rates are unsure once they are so high, the mean width would be 6.2%. The fitted force constants give no imaginary phonon.", "Much of the heat would pass by tunnelling between modes, which this method overestimates in a crystal of weakly bound layers, chains or molecules. The solution itself came to 0.70 W/(m K), as a mean over directions. That and the figures below may be far off, and count as no values. In our tests, crystals that were too anharmonic mostly came out at 0.4 to 0.9 times their measured conductivities, but CuI at 4 times. The force constants were fitted to the forces in 296 randomly displaced supercells, with Born charges found by perturbation theory with r²SCAN.", "By direction, the solution came to 0.37 W/(m K) along a, 0.35 along b and 1.39 along c, and its principal values are 0.34, 0.37 and 1.39. The lowest lies 5° from the normal to a and c. The lowest isn't settled, since much of it is tunnelling between modes, which this method overestimates across weakly bound layers or chains. The middle principal value, 0.37, may be too high, since 37% of it is tunnelling between modes, which this method overestimates across weakly bound chains or molecules.", "The heat capacity is 1.58 MJ/(m³ K). In displacements as large as classical thermal motion's, the cubic forces are 27% of the harmonic ones. The strongest bonds set that figure, which says little of a loosely held atom. Over all the modes, most of which carry little heat, the phonons' widths are on average 13.5% of their frequencies, and would be 6.2% without four-phonon scattering. Four-phonon collisions make 22% of the scattering of those that carry the heat.", "Half of the heat is carried by phonons below 34 cm⁻¹, and nine tenths below 105, in a spectrum that reaches 437 and whose widest gap runs from 360 to 433. Half is carried by free paths of over 4.1 nm, in modes that hold 1.2% of the heat capacity. Half is carried by phonons that are faster than 2.0 km/s, and half by those that live longer than 1.9 ps. These medians follow whichever modes still carry the heat, so more scattering can raise them.", "By frequency, in steps of 20 cm⁻¹ from zero, the shares of the heat are 21, 38, 19, 8, 3, 5, 2 and 3%, with 3% above 160. By branch, counted from the lowest at each wavevector, the first 6 carry 23, 18, 29, 10, 5 and 3%, and the other 12 together 13%.", "These are the 8 modes with the largest shares of the heat on this mesh of 2,023 wavevectors, each with its number of equivalent wavevectors, its frequency, speed and lifetime, and their joint share: branch 3 at q = (0, 0, 1/7), ×2, 26 cm⁻¹, 5.1 km/s, 18 ps, 5.6%; branch 1 at q = (1/17, −1/17, 0), ×2, 3 cm⁻¹, 5.5 km/s, 6.7 ps, 2.3%; branch 3 at q = (0, 1/17, 1/7), ×2, 28 cm⁻¹, 4.7 km/s, 8.9 ps, 1.9%; branch 1 at q = (1/17, 0, 0), ×2, 3 cm⁻¹, 4.0 km/s, 9.3 ps, 1.6%; branch 3 at q = (1/17, −1/17, 1/7), ×2, 30 cm⁻¹, 4.7 km/s, 6.0 ps, 1.3%; branch 3 at q = (1/17, 0, −1/7), ×2, 30 cm⁻¹, 4.6 km/s, 5.5 ps, 1.1%; branch 2 at q = (1/17, 0, 0), ×2, 11 cm⁻¹, 2.4 km/s, 18 ps, 1.1%; branch 2 at q = (0, 1/17, 0), ×2, 8 cm⁻¹, 2.4 km/s, 17 ps, 1.1%. The modes nearest Γ also stand for the longer waves that the mesh misses, so their shares, and those of the lowest frequencies, depend on the mesh. The four-phonon rates are sampled at random, so the lifetime and share of a mode that is scattered mostly that way can be far off.", "It would be 22% higher without four-phonon scattering, the same with one isotope of each element, and 1% lower by relaxation times, which treat every collision as resisting the flow. Tunnelling between modes gives 38% of it, or 0.27 W/(m K), which is left out of the shares of the heat above. Our own correction for the longest sound waves, which phono3py's mesh samples poorly, gives 7% of the conductivity. In grains of 100 nm, whose walls scatter every phonon, it is 0.65 W/(m K), or 93% as much. That includes 0.27 W/(m K) of tunnelling, which was calculated again with the walls' scattering added to the modes' widths. Of the heat in those grains, tunnelling aside, half is carried below 36 cm⁻¹ and nine tenths below 108, and the lowest three branches carry 66%. Tunnelling isn't calculated again for the mean values without four-phonon scattering and with one isotope of each element, but is held at 0.27 W/(m K).", "By the fitted force constants, the lowest optical mode at Γ is 67 cm⁻¹, with 79% of its kinetic energy on Se (41% on Se2 and 27% on Se1) and 21% on S; and the lowest mode of the waves that double the cell, at q = (1/2, 1/2, 1/2), is 31 cm⁻¹, with 66% of its kinetic energy on Se (49% on Se2 and 13% on Se3) and 34% on S (15% on S3 and 13% on S2). Under 40 cm⁻¹ the fit can be off by tens of cm⁻¹, and can hide a weak instability. A mode can be low because its atoms are heavy, so these shares needn't show which atom is held most loosely.", "At 600 K its phonons are strongly damped. Heat then also shifts their frequencies, which is left out, and can change the value by a third or more.", "A separate calculation of its harmonic spectrum, by frozen waves, found no imaginary mode at its own wavevectors."]}, "run_times": {"this_property": ["Drawing of randomly displaced supercells: 1 s on 4 vCPUs (Intel Xeon).", "r²SCAN+rVV10 single point, 116 runs: from 4 s (30 atoms, 8 k-points) to 23 s (30 atoms, 36 k-points) on 16 vCPUs, summing to 17 min.", "r²SCAN+rVV10 single point, 184 runs: from 11 s (18 atoms, 16 k-points) to 30 s (24 atoms, 12 k-points) on 4 vCPUs, summing to 55 min.", "r²SCAN DFPT permittivity and Born charges with their ground state (6 atoms, 120 k-points, further k-points of its own for the field's response): 23 s on 16 vCPUs (AMD EPYC).", "phono3py and FourPhonon, phonon Boltzmann transport with three-phonon scattering and randomly sampled four-phonon processes, after a fit of force constants to given forces (6 atoms, 2,023 three-phonon q-points): 13 min on 16 vCPUs (AMD EPYC).", "Together these used 12 vCPU-hours."]}}